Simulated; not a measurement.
{"formula": "Tl6TeO12", "space_group": "R-3", "property": "relaxed structure and formation energy", "method": {"name": "r²SCAN", "program": "our DFT code", "known_error": "On oxides and halides in our tests, it missed measured formation enthalpies by 0.07 eV per atom and volumes by 1% on average. Its competing phases and elements may have used any of our builds. Put on one zero, their energies agreed within 0.13 meV per atom in nine of ten, but about one magnetic run in fifty ended in another state."}, "notes": ["A learned potential took the relaxation's first steps, and DFT finished it. No distortion of lower symmetry was looked for, except any that an order of spins or orbitals brings, so the crystal may be unstable against one.", "The values with spin–orbit coupling rest on a further run, with no atom moved. All the others leave it out. In our tests on six compounds, our DFT code and VASP differed by 0.01 eV per atom on average in the coupling's effect on the formation energy.", "The hull is built from a list of measured and predicted phases of these elements, in the same method. Most of those were relaxed by a learned potential and then loosely by DFT, which in a few left the potential's cell as it was.", "Without spin–orbit coupling, which lowers free atoms of Tl, Pb, Bi and Po, the cohesive energy is too high.", "A label such as O1 counts that element's sites, in the structure's order.", "The formation energy is relative to hcp Tl, trigonal Te and O₂ molecules.", "Our list of phases has no other structure of this formula, so none was compared."], "caution": "Some of these results are doubtful; see the notes after them.", "structure": {"cell": {"a": 9.711, "c": 9.519}, "sites": [["Tl", "18f", 0.0445, 0.2581, 0.6509], ["Te", "3a", 0, 0, 0], ["O", "18f", 0.0226, 0.2244, 0.399], ["O", "18f", 0.0387, 0.1833, 0.8885]], "relaxed_in": "r²SCAN", "before_relaxation": {"source": "a measured one from the Crystallography Open Database", "space_group": "R-3", "cell": {"a": 9.645, "c": 9.421}, "sites": [["Tl", "18f", 0.0434, 0.2566, 0.6506], ["Te", "3a", 0, 0, 0], ["O", "18f", 0.0233, 0.2245, 0.4], ["O", "18f", 0.0372, 0.1829, 0.8867]]}}, "values": {"formation_energy_eV_per_atom": -0.887, "energy_above_hull_meV_per_atom": 0, "cohesive_energy_eV_per_atom": 3.46, "band_gap_eV": 0.07, "gap_is_direct": true, "least_direct_gap_eV": 0.07, "density_g_per_cm3": 9.91, "volume_Å3_per_atom": 13.64, "magnetic_order": "none", "formation_energy_with_spin_orbit_eV_per_atom": -0.851, "band_gap_with_spin_orbit_eV": 0.08, "least_direct_gap_with_spin_orbit_eV": 0.08, "dimensions_of_bonding": 3, "is_polar": false, "nearest_neighbours_Å": {"Te–O": 1.94, "Tl–O": 2.13}, "neighbours": {"Tl": "7 O at 2.13 to 2.61 Å", "Te": "6 O at 1.94 Å [TeO₆ octahedron]", "O1": "4 Tl at 2.13 to 2.42 Å", "O2": "1 Te at 1.94 Å and 3 Tl (1 at 2.37, 1 at 2.41 and 1 at 2.61 Å)"}, "shortest_distances_of_other_pairs_Å": {"Tl–Tl": 3.55}, "lowest_mixture_of_other_formulas": [{"formula": "Tl2O3", "space_group": "Ia-3", "share_of_atoms": 0.526, "formation_energy_eV_per_atom": -0.783, "structure_is_from": "the Materials Project"}, {"formula": "Tl2TeO6", "space_group": "P321", "share_of_atoms": 0.474, "formation_energy_eV_per_atom": -0.948, "structure_is_from": "the Materials Project"}], "energy_above_that_mixture_meV_per_atom": -26}, "measured": ["Measured at an unlisted temperature: a = 9.645 Å and c = 9.421 Å (Frit et al., Journal of Solid State Chemistry 48, 246, 1983; COD 1537114). The relaxed volume is 2.4% larger. In the measured cell, the relaxed fractional coordinates put every atom within 0.03 Å of its measured place.", "Measured: volume 13.32 Å³/atom (diffraction)."], "notes_on_the_results": {"notes": ["With a gap as narrow as this crystal's, r²SCAN can put the wrong valley lowest, as it does in Ge.", "Through its 7 O, Tl shares edges with 8 Tl and 1 Te, and corners with 2 Tl and 1 Te. Through its 6 O, Te shares edges with 6 Tl, and corners with 6 Tl.", "The relaxed crystal is itself among the listed phases, one from the Materials Project, and the Materials Project or the COD lists a sample in its space group.", "No moments survive from a start with parallel spins.", "The band gap is direct, at Γ.", "Spin–orbit coupling changes the gap by at most a third, and on average narrows the direct gaps by under a third of the least one, so the bands are taken not to be inverted by it.", "In r²SCAN, a gap as narrow as this crystal's is often half the real one, or less."]}, "run_times": {"relaxation_and_ground_state": ["Our DFT code, r²SCAN single point, 3 runs (19 atoms): from 8 s (81 k-points, light settings) to 16 s (54 k-points, spin-polarised) on 4 vCPUs (AMD EPYC), summing to 36 s.", "Our DFT code, r²SCAN single point, 2 runs (19 atoms): 7 s (81 k-points, spin-polarised, light settings) and 11 s (325 k-points) on 16 vCPUs (AMD EPYC).", "Our DFT code, r²SCAN relaxation (19 atoms, 160 k-points, 5 steps): 14 s on 16 vCPUs (AMD EPYC).", "Our DFT code, r²SCAN single point with band energies, 2 runs (19 atoms, 160 k-points): 7 s (bands at 3 k-points) and 16 s (bands at 172 k-points) on 16 vCPUs (AMD EPYC).", "Our DFT code, r²SCAN+SOC single point with band energies, 2 runs (19 atoms, 5×5×5 k-mesh): 19 s (with a search for the band edges over many further k-points) and 22 s (bands at 8 k-points) on 16 vCPUs (AMD EPYC).", "Together these used 28 vCPU-minutes."]}}